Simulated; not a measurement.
{"formula": "BiIn2S4", "space_group": "P4/nnc", "property": "refractive index and optical absorption", "method": {"name": "r²SCAN+rVV10 by independent particles, moved to HSE06's gap, without excitons, local fields, phonons or spin–orbit coupling", "program": "dft", "known_error": "In our tests on 54 crystals with direct gaps over 1.2 eV, it missed the refractive index measured below the gap by 3% on average, while Abbe numbers were about a quarter too high, and absorption near the edge was often only half the measured."}, "notes": ["If p, d or f levels of Bi form a band edge, spin–orbit coupling mixes them, which can brighten a weak or forbidden transition, though not one that parity forbids, and can shrink the spread between polarisations.", "The onsets share the error of HSE06's gap. In our tests on 56 compounds of Tl, Pb or Bi, HSE06 without spin–orbit coupling missed the measured gap by 0.5 eV on average, and was usually too wide.", "The remaining notes are on the crystal's structure and ground state.", "Without spin–orbit coupling, the gap in r²SCAN+rVV10 of a compound of Pb, Bi or Po can be far wider than the real one, as it is in PbTe and Bi₂Te₃.", "With spin–orbit coupling a gap in r²SCAN+rVV10 is usually too narrow, so it needn't be nearer the real one than the gap without."], "caution": "Some of these results are doubtful; see the notes after them.", "structure": {"origin_choice": 2, "cell": {"a": 7.565, "c": 13.199}, "sites": [["Bi", "4e", 0.25, 0.25, 0.1284], ["In", "4c", 0.25, 0.75, 0.75], ["In", "4d", 0.25, 0.75, 0], ["S", "16k", 0.0797, 0.5724, 0.6256]], "relaxed_in": "r²SCAN+rVV10", "starting_structure": "a guess, made by putting other elements into another crystal's structure, and relaxing or resizing it with learned potentials"}, "values": {"refractive_index_at_long_wavelengths": 2.62, "electronic_permittivity": 6.87, "refractive_index_at_589_nm": 2.86, "refractive_index_at_589_nm_by_polarisation": {"across c": 2.84, "along c": 2.89}, "birefringence_at_long_wavelengths": 0.013, "birefringence_at_589_nm": 0.048, "abbe_number": 7.9, "onset_of_direct_absorption_at_1_per_μm_eV": 2.95, "onset_above_band_gap_eV": 0.25, "onset_of_direct_absorption_at_10_per_μm_eV": 3.05, "direct_absorption_at_589_nm_per_μm": 0, "efficiency_of_an_ideal_solar_cell_0.5_μm_thick_by_direct_absorption_percent": 4.6}, "ground_state": {"method": "r²SCAN+rVV10", "program": "dft", "energy_above_hull_meV_per_atom": 41, "magnetic_order": "none"}, "notes_on_the_results": {"notes": ["Every transition is moved up by 0.45 eV, which makes the least direct gap 2.95 eV, as in HSE06. The band gap in HSE06 is 2.70 eV, and without phonons nothing is absorbed between the two.", "The transition across r²SCAN+rVV10's least direct gap, at A, is forbidden or nearly so: its Kane energy 2|p|²/m is under 0.01 eV. The first transition at that point whose mean Kane energy is 1 eV or more lies 0.17 eV higher. But absorption is strong just above that gap, so the transition across the least direct gap doesn't describe the edge.", "Some polarisation reaches 1 per μm at 2.95 eV, and at 3.04 eV all of them do, a spread of 0.09 eV. By axis, it is first reached at 3.04 eV across c and 2.95 eV along c.", "Up to 10 eV, the mean ε₂, smoothed, has peaks of 12 at 5.1 eV and 6.9 at 7.2 eV.", "Sunlight (AM1.5G) offers 4.0 mA/cm² above the band gap of 2.70 eV, of which a film 500 nm thick on a mirror, with no reflection at its front, absorbs 2.1 by direct transitions. With only the radiative loss of a perfect absorber with that gap, a film's efficiency would be 4.6%.", "Spin–orbit coupling, which is left out, narrows the least direct gap by 0.61 eV, and may move the onsets by as much. The Abbe number would be lower, with the edge so near to blue light. A solar cell's efficiency could be far from this one."]}, "run_times": {"this_property": ["HSE06 single point with band energies (28 atoms, 18 k-points, bands at 2 k-points): 35 s on 32 vCPUs (AMD EPYC).", "r²SCAN+rVV10 single point with independent-particle optics, 2 runs (28 atoms, 36 k-points): 19 s (1 k-point for the optics, 50 empty bands) and 6.3 min (135 empty bands) on 16 vCPUs (AMD EPYC).", "Together these used 2.1 vCPU-hours."]}}